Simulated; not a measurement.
{"formula": "NiGa2Se4", "space_group": "P-3m1", "property": "a calculation that gave no result", "of": {"calculation": "the electrons' response", "settings": {"functional": "hse06"}}, "method": {"name": "the electrons' response in HSE06, for the crystal as relaxed in r²SCAN+rVV10", "program": "dft"}, "notes": ["The remaining notes are on the crystal's structure and ground state.", "Without a U, the gap in r²SCAN+rVV10 of a compound with moments on an open d shell can be several times too narrow.", "r²SCAN+rVV10 can choose the wrong magnetic order, or give one to a crystal that really has none."], "caution": "The crystal's structure or ground state is in some doubt; see the notes after the results.", "structure": {"cell": {"a": 3.787, "c": 12.687}, "sites": [["Ni", "1a", 0, 0, 0], ["Ga", "2d", "1/3", "2/3", 0.2818], ["Se", "2d", "1/3", "2/3", 0.0977], ["Se", "2d", "1/3", "2/3", 0.6296]], "relaxed_in": "r²SCAN+rVV10", "starting_structure": "a calculated one, made by putting other elements into a structure from the Materials Project or the Crystallography Open Database and relaxing it with the learned potential PET-OMat"}, "ground_state": {"method": "r²SCAN+rVV10", "program": "dft", "energy_above_hull_meV_per_atom": 0, "magnetic_order": "antiferromagnetic"}, "notes_on_the_results": {"notes": ["It was stopped before it finished.", "The remaining notes are on the crystal's structure and ground state.", "A non-collinear magnetic order, of which none was calculated, is likely to be lower.", "In its magnetic order, a distortion shifts atoms by up to 0.05 Å, which is averaged out in the structure that is given."]}, "run_times": {"this_calculation": ["HSE06 single point (28 atoms, 18 k-points, spin-polarised): 2.8 min on 16 vCPUs (AMD EPYC).", "HSE06 DFPT permittivity and Born charges with their ground state, unfinished (28 atoms, 18 k-points, spin-polarised): 10 h on 32 vCPUs (AMD EPYC).", "Together these used 326 vCPU-hours."]}}